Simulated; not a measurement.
{"formula": "InSbO4", "space_group": "P2_1/c", "property": "point defect", "of": {"defect": "interstitial Sb"}, "method": {"name": "r²SCAN supercell at one k-point, searched from several starting structures in PBEsol, corrected for its size, and set against HSE06's band edges", "program": "VASP 6.6.1, with our DFT code for the band edges and the permittivity, and pydefect 0.10.1 for the correction"}, "notes": ["Charges from +5 to +1 were calculated, in a supercell of 72 atoms whose images lie 9.6 Å apart. There, at one mean-value k-point, away from Γ, VASP relaxed 19 defect structures with PBEsol, and then, with r²SCAN, the best at each charge that the defect held. A relaxation stops, often at its first step in the second functional, once it is predicted to gain under 4 meV more in the first or 8 meV in the second, and that gain is counted. One that runs out of steps may have up to 50 meV left. The size correction (after Kumagai and Oba) uses a static permittivity of 9.8 to 13.0 by axis.", "The remaining notes are on the crystal's structure and ground state.", "The gap of an oxide of Zn, Cd, In or tetravalent Sn in r²SCAN is often half the real one."], "caution": "Some of these results are doubtful; see the notes after them.", "values": {"host_band_gap_eV": 2.74, "stable_charges": null, "transition_levels": [{"charges": "+5/+4", "above_valence_band_eV": null, "below_conduction_band_eV": null}, {"charges": "+4/+3", "above_valence_band_eV": null, "below_conduction_band_eV": null}, {"charges": "+3/+2", "above_valence_band_eV": 2.53, "below_conduction_band_eV": 0.21, "kind": "shallow donor"}, {"charges": "+2/+1", "above_valence_band_eV": 2.64, "below_conduction_band_eV": 0.1, "kind": "shallow donor"}, {"charges": "+1/0", "above_valence_band_eV": 2.71, "below_conduction_band_eV": 0.02, "kind": "shallow donor"}], "formation_energy_with_fermi_level_at_valence_band_top_eV": {"+5": -5.8, "+4": null, "+3": -3.05, "+2": -0.52, "+1": 2.12, "0": 4.83}, "formation_energy_with_fermi_level_in_mid_gap_eV": null, "growth_for_these_energies": {"favours_the_defect": "most", "chemical_potentials_from_elements_at_0_K_eV": {"Sb": -0.22}, "in_equilibrium_with": ["solid In₂O₃ from the Materials Project", "solid Sb₂O₃ from the Materials Project"]}, "opposite_growth": {"chemical_potentials_from_elements_at_0_K_eV": {"Sb": -2.96}, "in_equilibrium_with": ["O₂ gas at 1000 K and 1 bar", "solid In₂O₃ from the Materials Project"], "adds_to_formation_energy_eV": 2.74}, "unpaired_electrons": {"+5": 0, "+4": 1, "+3": 0}}, "structure": {"cell": {"a": 5.754, "b": 4.802, "c": 5.691, "beta": 111.22}, "sites": [["In", "2a", 0, 0, 0], ["Sb", "2d", 0.5, 0, 0.5], ["O", "4e", 0.1712, 0.1714, 0.3686], ["O", "4e", 0.3631, 0.7141, 0.6737]], "relaxed_in": "r²SCAN", "starting_structure": "a calculated one from the Alexandria database"}, "ground_state": {"method": "r²SCAN", "program": "our DFT code", "energy_above_hull_meV_per_atom": 0, "magnetic_order": "none"}, "notes_on_the_results": {"notes": ["Aligned by the mean electrostatic potential, HSE06's valence-band top lies 0.88 eV below r²SCAN's, and its conduction-band bottom 0.23 eV above r²SCAN's, whose gap is 1.62 eV with the supercell's settings. These values leave out spin–orbit coupling, which hardly changes the ground state's gap. Unless it is said below, a deep level stays put while those edges move, so its depth changes by that edge's shift.", "The level (+3/+2) is shallow: no deeper state of its electron was found by a search that began in PBEsol, and a hydrogen-like model with a calculated band mass of 0.24 free-electron masses binds it by roughly 0.21 eV. The level (+2/+1) is shallow: no deeper state of its electron was found by a search that began in PBEsol, and a hydrogen-like model with a calculated band mass of 0.24 free-electron masses binds it by roughly 0.095 eV. The level (+1/0) is shallow: no supercell had that charge, and a hydrogen-like model with a calculated band mass of 0.24 free-electron masses binds it by roughly 0.024 eV.", "At a charge of +3, it has 4 O at 1.98 to 2.11 Å, and one In atom has moved 1.6 Å away from it. At a charge of +5, it has 6 O at 1.91 to 2.18 Å, and one In atom has moved 1.6 Å away from it. At a charge of +4 the defect has the localised electron. 26% of its orbital is on one Sb, with 40% in all on three O nearby. The Sb's 6 bonds to O, of 1.91 to 2.18 Å, lengthen by between 0.07 and 0.33 Å. The Sb moves 0.22 Å relative to those neighbours.", "From its element at 0 K, whatever else that would form, it costs 0.22 eV less.", "The following capture's numbers are only for information, and aren't settled, since the energy of one of its two charges isn't. At a charge of +4 the defect can capture a hole from the valence-band top, which frees 1.31 eV. The atoms then move, by 3.5 amu^½ Å in mass-weighted distance, and give 1.31 eV to phonons, which is more than that, so it gives off no light. Of that relaxation, 0.40 eV is the correction for the cell's size, mostly for the ions' polarisation beyond it. The motion and its forces are only those within the cell. By the forces that set off that motion, the phonons' mean energy is 58 meV, and so the Huang–Rhys factor is 23. The two states' parabolas cross 0.00 eV up, which is the classical barrier to capture without light. Any error in HSE06's gap passes into these energies.", "No run was made at a charge of 0, so a deeper state there isn't ruled out. No run was made at a negative charge, since the search stops where PBEsol shows no level of the defect's own for more electrons, so such a state isn't ruled out. At a charge of +5 the correction for the cell's size is 5.6 eV. It takes the charge as a point, and hasn't been tested here at so high a charge, so what rests on that state is less sure than usual.", "These further numbers aren't settled. A state at a charge of +2 isn't counted, since this method can't put a further, loosely held electron on the same footing as the trapped first one. If it is counted, then by r²SCAN's own states, at +5, +4, +3, +2 and +1, without the trapped one, (+3/+2) lies 1.94 eV inside the conduction band. A carrier in a wide orbital is counted from its band edge there, and moves with it from r²SCAN to HSE06. The energy of so spread an electron depends on the cell. At its one k-point, the perfect crystal's lowest empty level lies 0.96 eV above the conduction-band bottom.", "At a charge of +4 the electron is loosely trapped. In our tests such ones came out up to 1.1 eV deeper than in HSE06, so that charge's energy and levels aren't settled. That charge may be the lowest in mid-gap, so the energy there isn't settled.", "These numbers aren't settled, and are only for information. The charges that came out stable are +5, +4, +3, +2, +1 and 0. With the Fermi level at the valence-band top, the formation energy came out at −4.48 eV at a charge of +4. A localised carrier's energy is from an orbital of the distorted cell without it, and moves with its band edge from r²SCAN to HSE06. Counted from the valence-band top, the runs put the level (+5/+4) at 1.31 eV and the level (+4/+3) at 1.43 eV. In mid-gap the formation energy came out at 0.99 eV.", "O₂ is taken as no richer than at 1000 K and 1 bar, and all else is at 0 K. With the Fermi level less than 1.16 eV above the valence-band top its energy is below zero, so it would form until it had pushed the Fermi level back.", "The size correction reaches 5.6 eV, so the energy at a charge of +5 and +3 is less sure. Only its likeliest places were calculated, so a lower one may have been missed. Only the nearest neighbours are listed, so longer bonds may be left out. HSE06 often makes so wide a gap too narrow, by a few tenths of an eV or, in the widest, by over 2 eV, so levels may lie further from one edge or both than is given, and one just inside the true gap may be missed. The edges' error also passes into the formation energies of charged states, and of those with a shallow or localised carrier."], "on_the_method": {"known_error": "This sort of defect wasn't checked systematically, but donors' levels deeper than 0.1 eV were 0.4 eV from measured ones on average, and anion vacancies' 0.6 eV; formation energies were 0.5 eV off for Schottky and Frenkel pairs, nearly all in halides, and a like calculation of neutral oxygen vacancies was 0.8 eV off."}}, "run_times": {"this_property": ["Our DFT code, r²SCAN single point (12 atoms, 64 k-points): 11 s on 4 vCPUs (AMD EPYC).", "Our DFT code, HSE06 single point (12 atoms, 64 k-points): 28 s on 16 vCPUs (AMD EPYC).", "Our DFT code, r²SCAN single point with band energies (12 atoms, 126 k-points, bands at 4 k-points): 13 s on 4 vCPUs (AMD EPYC).", "Our DFT code, r²SCAN DFPT Γ-point phonons, permittivity and Born charges with their ground state (12 atoms, 96 k-points, further k-points of its own for the field's response): 83 s on 16 vCPUs (AMD EPYC).", "pydefect, finite-size charge corrections, 28 runs: 2 to 5 s each on 4 vCPUs, summing to 79 s.", "Its runs, timed or not, include those on the perfect crystal, and any on an element, but not those behind its hull of competing phases."]}}